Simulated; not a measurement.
{"formula": "K2PdBr4F2", "space_group": "C2/m", "property": "orbital make-up of the electronic states", "method": {"name": "r²SCAN+rVV10, with Löwdin's projections of the states", "program": "our DFT code", "known_error": "In our tests on 61 crystals, our DFT code and VASP agreed within 0.05 eV on a centre and 1 point on a share nine times in ten, but another choice of orbitals often changes a share by 10 to 60% of itself, and typically moves a centre by 0.1 eV, or by 0.3 for an early metal's d and 0.7 for a metal's p."}, "notes": ["Our DFT code projects the states on free atoms' orbitals, made orthogonal by Löwdin's method, and our own script averages over energy, so counts and shares are approximate.", "A shell's centre is the mean energy of the middle 80% of its filled states, over all its element's atoms, and its marks are the means around their 10% and 90% points. Its count includes its share of the bonds, so a formally empty shell has one too.", "What a shell has below the lowest energy that is counted, as in the 2s bands of N, O and F, is left out, so its count can be short.", "Energies are from the valence-band top, and states are counted down to −12 eV, or −17 for K 3p. A shell may have gaps between its marks, so its centre is a mean and needn't be a level. Weight in a distant band can pull a mark far out, and the centre too.", "The shares of the highest filled and the lowest empty state are means over any states that are degenerate with them. Those within 0.3 eV can differ, since a flatter band nearby can outweigh that state.", "The rest of the states lies in shells that aren't named, such as most elements' outer s, or in no orbital, as between the atoms. Most metals' empty p shells aren't projected on, so their neighbours' counts and shares take in part of that weight.", "These states are calculated without spin–orbit coupling, which would split Br 4p."], "caution": "The crystal's structure or ground state is in some doubt; see the notes after the results.", "values": {"filled_shells": {"K 3p": {"electrons_per_atom": 6.0, "centre_eV": -11.97, "lower_mark_eV": -12.0, "upper_mark_eV": -11.9}, "Pd 4d": {"electrons_per_atom": 8.2, "centre_eV": -3.78, "lower_mark_eV": -5.3, "upper_mark_eV": -1.2}, "Br 4p": {"electrons_per_atom": 5.4, "centre_eV": -1.68, "lower_mark_eV": -4.1, "upper_mark_eV": -0.6}, "F 2p": {"electrons_per_atom": 5.6, "centre_eV": -3.25, "lower_mark_eV": -5.3, "upper_mark_eV": -1.5}}, "shares_within_0.3_eV_of_the_valence_band_top_percent": {"Br 4p": 99}, "shares_within_0.3_eV_of_the_conduction_band_bottom_percent": {"Br 4p": 62, "Pd 4d": 33, "F 2p": 1, "the rest": 4}, "shares_of_the_highest_filled_state_percent": {"Br 4p": 100}, "shares_of_the_lowest_empty_state_percent": {"Br 4p": 60, "Pd 4d": 35, "F 2p": 1, "the rest": 5}}, "structure": {"cell": {"a": 11.47, "b": 7.066, "c": 7.037, "beta": 127.31}, "sites": [["K", "4i", 0.2504, 0, 0.8117], ["Pd", "2a", 0, 0, 0], ["Br", "8j", 0.036, 0.2464, 0.2799], ["F", "4i", 0.208, 0, 0.1438]], "relaxed_in": "r²SCAN+rVV10", "starting_structure": "a calculated one, made by putting other elements into a structure from the Materials Project or the Crystallography Open Database and relaxing it with the learned potential PET-OMat"}, "ground_state": {"method": "r²SCAN+rVV10", "program": "our DFT code", "energy_above_hull_meV_per_atom": 49, "magnetic_order": "none"}, "repeats": [{"of": "the analysis of the shells", "report": ["Our own script projected VASP's r²SCAN+rVV10 states of our DFT code's structure on free atoms' orbitals, made orthogonal by Löwdin's method, so counts and shares are approximate.", "Filled states per atom, of the shells that this analysis covers, with their centre, and in brackets their mean energies around the 10% and the 90% mark: K 3p, 6.0 electrons at −11.99 eV (−12.04 to −11.93); Pd 4d, 8.2 electrons at −3.77 eV (−5.28 to −1.19); Br 4p, 5.4 electrons at −1.68 eV (−4.10 to −0.60); F 2p, 5.6 electrons at −3.25 eV (−5.34 to −1.50).", "Energies are from the valence-band top, and states are counted down to −12 eV, or −17 for K 3p. A shell may have gaps between its marks, and a little weight in a distant band can pull either one far out.", "The highest energy at which K 3p holds most of the states is −11.90 eV, and the next band begins 5.95 eV above that."]}, {"of": "the analysis of the band edges", "report": ["Our own script projected VASP's r²SCAN+rVV10 states of our DFT code's structure on free atoms' orbitals, made orthogonal by Löwdin's method, so counts and shares are approximate.", "States within 0.3 eV of the valence-band top: 99% Br 4p. The highest filled state itself is 100% Br 4p.", "States within 0.3 eV of the conduction-band bottom: 62% Br 4p, 33% Pd 4d, 1% F 2p and 4% in other orbitals. The lowest empty state itself is 60% Br 4p, 35% Pd 4d, 1% F 2p and 5% in other orbitals.", "The analysis covers only Pd 4d, Br 4p and F 2p, so any other shell, such as the s of K and Pd, counts among the other orbitals, however large its part."]}], "notes_on_the_results": {"notes": ["The highest energy at which K 3p holds most of the states is −11.84 eV, and the next band begins 5.90 eV above that.", "The remaining notes are on the crystal's structure and ground state.", "In our tests on compounds of Rh, Ir, Pd, Pt or Au with oxygen or a halogen, so narrow a gap in r²SCAN+rVV10 was typically 45 to 65% narrower than HSE06's, which may itself be too wide."]}, "run_times": {"this_property": ["Our DFT code, r²SCAN+rVV10 single point with density of states (9 atoms, 6×6×6 k-mesh, 11×11×11 k-mesh for the density of states): 48 s on 16 vCPUs (Intel Xeon)."]}}